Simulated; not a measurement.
{"formula": "Ni12Pd2Si7", "space_group": "P-6", "property": "orbital make-up of the electronic states", "method": {"name": "r²SCAN, with Löwdin's projections of the states", "program": "our DFT code", "known_error": "In our tests on 61 crystals, our DFT code and VASP agreed within 0.05 eV on a centre and 1 point on a share nine times in ten, but another choice of orbitals often changes a share by 10 to 60% of itself, and typically moves a centre by 0.1 eV, or by 0.3 for an early metal's d and 0.7 for a metal's p."}, "notes": ["Our DFT code projects the states on free atoms' orbitals, made orthogonal by Löwdin's method, and our own script averages over energy, so counts and shares are approximate.", "A shell's centre is the mean energy of the middle 80% of its filled states, over all its element's atoms, and its marks are the means around their 10% and 90% points. Its count includes its share of the bonds, so a formally empty shell has one too.", "Energies are from the Fermi level, and states are counted down to −12 eV, or −17 for Si 3p. A shell may have gaps between its marks, so its centre is a mean and needn't be a level. Weight in a distant band can pull a mark far out, and the centre too.", "Densities of states are of both spins, and are converged to about 5%, except beside narrow peaks and in dips. Those at the Fermi level are averaged over about 0.1 eV, so beside a steep edge they take in its tail.", "The rest of the states lies in shells that aren't named, such as most elements' outer s, or in no orbital, as between the atoms. Most metals' empty p shells aren't projected on, so their neighbours' counts and shares take in part of that weight."], "structure": {"cell": {"a": 9.829, "c": 2.826}, "sites": [["Ni", "3j", 0.1153, 0.4076, 0], ["Ni", "3j", 0.4073, 0.2401, 0], ["Ni", "3k", 0.049, 0.7879, 0.5], ["Ni", "3k", 0.5165, 0.0997, 0.5], ["Pd", "1a", 0, 0, 0], ["Pd", "1d", "1/3", "2/3", 0.5], ["Si", "1e", "2/3", "1/3", 0], ["Si", "3j", 0.0873, 0.6239, 0], ["Si", "3k", 0.2447, 0.0423, 0.5]], "relaxed_in": "r²SCAN", "starting_structure": "a calculated one from the Alexandria database"}, "values": {"filled_shells": {"Ni 3d": {"electrons_per_atom": 8.9, "centre_eV": -2.25, "lower_mark_eV": -4.4, "upper_mark_eV": -0.9}, "Pd 4d": {"electrons_per_atom": 9.3, "centre_eV": -3.7, "lower_mark_eV": -6.0, "upper_mark_eV": -1.5}, "Si 3p": {"electrons_per_atom": 3.0, "centre_eV": -4.86, "lower_mark_eV": -7.9, "upper_mark_eV": -1.6}}, "states_at_the_fermi_level_per_eV_per_atom": 0.33, "mean_states_per_eV_per_atom_in_ranges_from_the_fermi_level": {"−1.5 to 0 eV": 1.27, "−0.3 to 0 eV": 0.39, "0 to 0.3 eV": 0.3, "0 to 1.5 eV": 0.28}, "shares_at_the_fermi_level_percent": {"Ni 3d": 60, "Si 3p": 22, "Pd 4d": 5, "the rest": 14}, "states_at_the_fermi_level_per_eV_per_atom_of_its_element": {"Ni 3d": 0.34, "Pd 4d": 0.17, "Si 3p": 0.22}}, "ground_state": {"method": "r²SCAN", "program": "our DFT code", "energy_above_hull_meV_per_atom": 47, "magnetic_order": "none"}, "notes_on_the_results": {"notes": ["Within 1.5 eV of the Fermi level the density of states, per eV and atom and averaged over about 0.1 eV, is highest (2.45) at −1.35 eV. Within 1.5 eV of the Fermi level it is lowest (0.22) at +0.90 eV."]}, "run_times": {"this_property": ["Our DFT code, r²SCAN single point with density of states (21 atoms, 208 k-points, 1,472-point k-mesh for the density of states): 1.8 min on 16 vCPUs (Intel Xeon)."]}}